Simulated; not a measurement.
{"formula": "YNi5As2", "space_group": "Immm", "property": "magnetic ground state among collinear orders", "method": {"name": "r²SCAN", "program": "dft", "known_error": "On metals of V to Ni other than oxides and halides in our tests, it told rightly whether a magnet has a net moment or is an antiferromagnet in 82 of 96, made strong magnets' net moments 14% too large on average, and gave moments to 13 of 22 that have no magnetic order. Its competing phases and elements may have used any of our builds. Put on one zero, their energies agreed within 0.13 meV per atom in nine of ten, but about one magnetic run in fifty ended in another state."}, "notes": ["The moments are spins alone, and a site's is that within a sphere whose radius is about 0.4 of its atom's shortest bond.", "A label such as Ni1 counts that element's sites, in the structure's order.", "Moments that are too large can reverse the polarisation's sign, as they do in iron.", "In our tests r²SCAN made most magnetic metals' net moments too large, a few by over half. A weak moment can be several times too large, and even a large one may not be real."], "caution": "Some of these results are doubtful; see the notes after them.", "values": {"magnetic_order": "ferromagnetic", "kind_of_order_is_decided_in_this_method": true, "net_moment_μB_per_formula_unit": 1.53, "magnetisation_T": 0.16, "site_moments_μB": {"Ni1": 0.44, "Ni2": 0.29}, "spin_polarisation_at_fermi_level_percent": -24, "list_of_orders": [{"order": "parallel spins", "energy_meV_per_magnetic_atom": 0}, {"order": "no moments", "energy_meV_per_magnetic_atom": 5.5}]}, "structure": {"cell": {"a": 3.741, "b": 6.574, "c": 9.02}, "sites": [["Y", "2a", 0, 0, 0], ["Ni", "2d", 0.5, 0, 0.5], ["Ni", "8l", 0, 0.1859, 0.3583], ["As", "4j", 0.5, 0, 0.2494]], "relaxed_in": "r²SCAN", "starting_structure": "a calculated one from the Alexandria database"}, "ground_state": {"method": "r²SCAN", "program": "dft", "energy_above_hull_meV_per_atom": 66}, "notes_on_the_results": {"notes": ["By their coarse meshes of k-points, the list's energies can be several meV off.", "The polarisation is averaged over about 0.1 eV, and is negative since it favours the minority spin.", "DFT often gives a metal weak moments that the real one lacks, so this one's may not be real.", "This is the lowest state found from 15 collinear starts. The list's distances and energies, per Ni, are from rougher runs with fewer k-points, on the structure relaxed from parallel spins. With the two compared states relaxed and with the full k-points, the best other state lies 4.2 meV per Ni higher."]}}